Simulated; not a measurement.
{"series": "Scattering at the faces of LaSi2 (ThSi2 type), flat and bare", "what_changes": "the face", "about": "These values are gathered from the members' own records, and the series may have further members that aren't given here. A pair of members is compared in the methods that have both. The methods disagree on it if two put it in opposite orders, each by more than any stated margin, and it's otherwise too close to tell if one is within that margin. Signs are counted likewise. A percentage is null where the mean size is within the margin. Agreement between methods doesn't show that they're right.", "quantities": [{"quantity": "drift_lost", "methods_and_checks": ["Plane-wave PAW DFT in the DFT code gave the probabilities with which the face reflects each Bloch state at the Fermi level of a half-infinite crystal into each other one. Boltzmann's equation then gave what that costs a current along the face, with the crystal's own band velocities and one mean free path for all states. Nothing is fitted. Each face is flat, and was relaxed in r²SCAN in its smallest repeat. All methods share those structures. Faces and their endings were chosen by their geometry, and not by their energies. drift_lost is 0 for a face that keeps every electron's velocity along it, and 1 for a diffuse one, and it passes 1 where electrons are turned back. One minus it is the specularity that gives a thick film the same resistivity under Fuchs' boundary condition on this crystal's own Fermi surface. That isn't the one that the free-electron formula would fit, nor the share that keeps its wavevector. The added resistivity times the thickness is for one such face on a film that is much thicker than the mean free path, and doesn't depend on that path. Both are means over the current's directions in the face, unless one is named. A point defect's cross-section is the rise in drift_lost over the flat bare face's, times the area for each defect. The atoms are frozen. Left out are roughness on scales beyond the cell, any conduction by surface states or by a covering layer itself, collisions while an electron lingers at the face, and a thin film's own quantised bands. This method missed its lab check. The main method differed from 14 measured rises in resistivity of thin single-crystal films, of 6 elemental metals, by a factor of 1.8 on average (all too low), with a guessed roughness or cover and the other face diffuse. In the one magnet it was over fourfold too low. It differed from 12 measured effects of covering or roughening a face by a factor of 2.0 on average, and on differences between one metal's covers did hardly better than predicting none. Nearly all of those measurements are from one laboratory. No compound has a firm check. Earlier calculations of scattering at faces missed too. For adsorbates in eight small cells, a cutoff of 570 eV, a thicker slab and a denser self-consistent mesh each moved drift_lost by at most 1.5%, four times the summed k-points by at most 3% (but one bare face's by 7%), and a deeper and finer relaxation by at most 6%. Cells 1.5 times as wide moved it by at most 3% for four rough faces and by +13% for an oxidised one, and raised four lone adsorbates' cross-sections by 0 to 23%. A smearing of 0.2 eV can itself change a face's reflections. Quantum wave packets, in tight-binding models fitted to DFT, were run on wide unrelaxed films 4 to 10 nm thick, with a lifetime of 15 fs. Their rise over the bulk's resistivity was the following multiple of this model's for the same finite film: 1.07 to 1.4 for rough Cu(111) and Cu(100), 1.4 to 1.6 for rough Rh(111), 1.6 to 2.4 for rough Mo(100), 0.8 to 0.9 for flat Cu(111), 1.2 to 1.3 for flat Rh(111), and 1.6 to 1.9 for flat Mo(100). On flat Cu(100) they gave a rise of 2 to 4%, where this model gives under 0.5%."], "members": [{"member": "LaSi2(001), ending in Si that lies 1.09 Å above the next layer, of Si", "note": "Its values are averaged over the thermal window at 300 K, and aren't the Fermi level's alone. With one lifetime in place of one path, its drift_lost in r²SCAN is 0.22.", "r²SCAN": 0.237, "PBEsol": 0.237, "LAK": 0.223}, {"member": "LaSi2(100)"}]}, {"quantity": "one face's added resistivity times the film's thickness, in µΩ cm nm", "methods_and_checks": ["Plane-wave PAW DFT in the DFT code gave the probabilities with which the face reflects each Bloch state at the Fermi level of a half-infinite crystal into each other one. Boltzmann's equation then gave what that costs a current along the face, with the crystal's own band velocities and one mean free path for all states. Nothing is fitted. Each face is flat, and was relaxed in r²SCAN in its smallest repeat. All methods share those structures. Faces and their endings were chosen by their geometry, and not by their energies. drift_lost is 0 for a face that keeps every electron's velocity along it, and 1 for a diffuse one, and it passes 1 where electrons are turned back. One minus it is the specularity that gives a thick film the same resistivity under Fuchs' boundary condition on this crystal's own Fermi surface. That isn't the one that the free-electron formula would fit, nor the share that keeps its wavevector. The added resistivity times the thickness is for one such face on a film that is much thicker than the mean free path, and doesn't depend on that path. Both are means over the current's directions in the face, unless one is named. A point defect's cross-section is the rise in drift_lost over the flat bare face's, times the area for each defect. The atoms are frozen. Left out are roughness on scales beyond the cell, any conduction by surface states or by a covering layer itself, collisions while an electron lingers at the face, and a thin film's own quantised bands. This method missed its lab check. The main method differed from 14 measured rises in resistivity of thin single-crystal films, of 6 elemental metals, by a factor of 1.8 on average (all too low), with a guessed roughness or cover and the other face diffuse. In the one magnet it was over fourfold too low. It differed from 12 measured effects of covering or roughening a face by a factor of 2.0 on average, and on differences between one metal's covers did hardly better than predicting none. Nearly all of those measurements are from one laboratory. No compound has a firm check. Earlier calculations of scattering at faces missed too. For adsorbates in eight small cells, a cutoff of 570 eV, a thicker slab and a denser self-consistent mesh each moved drift_lost by at most 1.5%, four times the summed k-points by at most 3% (but one bare face's by 7%), and a deeper and finer relaxation by at most 6%. Cells 1.5 times as wide moved it by at most 3% for four rough faces and by +13% for an oxidised one, and raised four lone adsorbates' cross-sections by 0 to 23%. A smearing of 0.2 eV can itself change a face's reflections. Quantum wave packets, in tight-binding models fitted to DFT, were run on wide unrelaxed films 4 to 10 nm thick, with a lifetime of 15 fs. Their rise over the bulk's resistivity was the following multiple of this model's for the same finite film: 1.07 to 1.4 for rough Cu(111) and Cu(100), 1.4 to 1.6 for rough Rh(111), 1.6 to 2.4 for rough Mo(100), 0.8 to 0.9 for flat Cu(111), 1.2 to 1.3 for flat Rh(111), and 1.6 to 1.9 for flat Mo(100). On flat Cu(100) they gave a rise of 2 to 4%, where this model gives under 0.5%."], "members": [{"member": "LaSi2(001), ending in Si that lies 1.09 Å above the next layer, of Si", "note": "Its values are averaged over the thermal window at 300 K, and aren't the Fermi level's alone. With one lifetime in place of one path, its drift_lost in r²SCAN is 0.22.", "r²SCAN": 5.89, "PBEsol": 5.7, "LAK": 5.59}, {"member": "LaSi2(100)"}]}]}